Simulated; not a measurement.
{"formula": "GdCo4B", "space_group": "P6/mmm", "property": "Mössbauer parameters", "of": {"nucleus": "155Gd"}, "method": {"name": "r²SCAN", "program": "dft", "known_error": "In our tests its isomer shifts missed 17 measured ones by 0.02 mm/s on average, of a range of 0.7."}, "notes": ["The parameters are for atoms at rest. Velocities are for the γ ray of 86.5 keV. The coupling is eQVzz, for the ground level's tabulated quadrupole moment Q of +1270 mb (Stone, IAEA, INDC(NDS)-0833, 2021). A site's number counts its element's sites in the structure's order.", "The isomer shift is against a source in SmPd₃, from the density at the nucleus by a straight line that is fitted to the measured shifts of 17 sites. Thirteen of those sites are in closely related silicides, and none is in an oxide. In our tests on three metals, Vzz was 0.4 to 1.6 times the measured one.", "Spin–orbit coupling is left out, which can move the gradients at and beside Gd. In our tests it moved some heavy elements' by next to nothing, and Bi's in Bi₂Se₃ by over half.", "The gradients are those of the magnetic state, whose order, uneven filling of the orbitals or slight distortion can give a site a gradient or an asymmetry that the structure's symmetry forbids.", "The remaining notes are on the crystal's structure and ground state.", "r²SCAN puts the magnetic metals Cr, Fe and Co too low in energy beside many of their compounds, so one that has been made can seem unstable, most of all where that element is among its competing phases.", "r²SCAN can give a metal moments that are too large, or that the real one lacks, and can choose the wrong order."], "caution": "The crystal's structure or ground state is in some doubt; see the notes after the results.", "structure": {"cell": {"a": 5.047, "c": 6.766}, "sites": [["Gd", "1a", 0, 0, 0], ["Gd", "1b", 0, 0, 0.5], ["Co", "2c", "1/3", "2/3", 0], ["Co", "6i", 0.5, 0, 0.286], ["B", "2d", "1/3", "2/3", 0.5]], "relaxed_in": "r²SCAN", "starting_structure": "a calculated one from the Materials Project"}, "values": {"sites": {"Gd1": {"isomer_shift_mm_per_s": 0.21, "quadrupole_coupling_mm_per_s": 5.36, "Vzz_1e21_V_per_m2": 12.2, "asymmetry": 0.16, "Vzz_axis": "along c"}, "Gd2": {"isomer_shift_mm_per_s": 0.2, "quadrupole_coupling_mm_per_s": 7.11, "Vzz_1e21_V_per_m2": 16.2, "asymmetry": 0.18, "Vzz_axis": "along c"}}, "mean_isomer_shift_mm_per_s": 0.2}, "ground_state": {"method": "r²SCAN", "program": "dft", "energy_above_hull_meV_per_atom": 44, "magnetic_order": "ferrimagnetic"}, "notes_on_the_results": {"notes": ["No hyperfine field is given, since in our tests at Eu and Gd its contact part was 3 to 8 times the whole measured field.", "The remaining notes are on the crystal's structure and ground state.", "In its magnetic order, a distortion strains the crystal by up to 1.3% and shifts atoms by up to 0.03 Å, which is averaged out in the structure that is given."]}, "run_times": {"this_property": ["r²SCAN single point with electric field gradients, 2 runs (12 atoms, spin-polarised): 49 s (576 k-points) and 3.5 min (1,280 k-points) on 16 vCPUs (AMD EPYC)."]}}